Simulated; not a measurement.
{"formula": "IrPtGa2", "space_group": "P4/mmm", "property": "relaxed structure and formation energy", "method": {"name": "r²SCAN", "program": "our DFT code", "known_error": "On alloys and other crystals with few anions or none in our tests, it missed measured formation enthalpies by 0.05 eV per atom and volumes by 1.5% on average. Its competing phases and elements may have used any of our builds. Put on one zero, their energies agreed within 0.13 meV per atom in nine of ten, but about one magnetic run in fifty ended in another state."}, "notes": ["A learned potential took the relaxation's first steps, and DFT finished it. No distortion of lower symmetry was looked for, except any that an order of spins or orbitals brings, so the crystal may be unstable against one.", "The values with spin–orbit coupling rest on a further run, with no atom moved. All the others leave it out. In our tests on six compounds, our DFT code and VASP differed by 0.01 eV per atom on average in the coupling's effect on the formation energy.", "The hull is built from a list of measured and predicted phases of these elements, in the same method. Most of those were relaxed by a learned potential and then loosely by DFT, which in a few left the potential's cell as it was.", "In our tests the cohesive energies of 22 transition metals missed by 0.4 eV per atom on average, and a compound carries its elements' errors in proportion.", "The states at the Fermi level are averaged over about 0.1 eV.", "The formation energy is relative to fcc Ir, fcc Pt and α-Ga.", "Our list of phases has no other structure of this formula, so none was compared."], "values": {"formation_energy_eV_per_atom": -0.472, "energy_above_hull_meV_per_atom": 103, "cohesive_energy_eV_per_atom": 5.09, "band_gap_eV": 0.0, "states_at_fermi_level_per_eV_per_atom": 0.25, "unenhanced_sommerfeld_coefficient_mJ_per_K2_per_mol_of_atoms": 0.58, "density_g_per_cm3": 15.28, "volume_Å3_per_atom": 14.31, "magnetic_order": "none", "formation_energy_with_spin_orbit_eV_per_atom": -0.442, "band_gap_with_spin_orbit_eV": 0.0, "states_at_fermi_level_with_spin_orbit_per_eV_per_atom": 0.25, "dimensions_of_bonding": 3, "is_polar": false, "nearest_neighbours_Å": {"Ir–Ga": 2.68, "Pt–Ga": 2.68}, "neighbours": {"Ir": "8 Ga at 2.68 Å and 4 Pt at 2.85 Å [cuboctahedron]", "Pt": "8 Ga at 2.68 Å and 4 Ir at 2.85 Å [cuboctahedron]", "Ga": "4 Ir at 2.68 Å, 4 Pt at 2.68 Å and 4 Ga at 2.85 Å [cuboctahedron]"}, "shortest_distances_of_other_pairs_Å": {"Ir–Ir": 3.52, "Pt–Pt": 3.52}, "lowest_mixture_of_other_formulas": [{"formula": "PtGa", "space_group": "P6_3/mmc", "share_of_atoms": 0.5, "formation_energy_eV_per_atom": -0.708, "structure_is_from": "Alexandria"}, {"formula": "IrGa", "space_group": "C2/m", "share_of_atoms": 0.5, "formation_energy_eV_per_atom": -0.441, "structure_is_by_analogy": true}], "energy_above_that_mixture_meV_per_atom": 103}, "structure": {"cell": {"a": 4.036, "c": 3.515}, "sites": [["Ir", "1a", 0, 0, 0], ["Pt", "1c", 0.5, 0.5, 0], ["Ga", "2e", 0, 0.5, 0.5]], "relaxed_in": "r²SCAN", "before_relaxation": {"source": "a calculated one from the Alexandria database", "space_group": "P4/mmm", "cell": {"a": 4.103, "c": 3.515}, "sites": [["Ir", "1a", 0, 0, 0], ["Pt", "1c", 0.5, 0.5, 0], ["Ga", "2e", 0, 0.5, 0.5]]}}, "notes_on_the_results": {"notes": ["The IrGa in the mixture lies 11 meV per atom below a measured form, which is in space group Pm-3m (COD 1523837).", "No lower state came from starting with parallel spins."]}, "run_times": {"relaxation_and_ground_state": ["The learned potential PET-MAD, first guess at the structure, which DFT may not use (4 atoms): 14 s on 4 vCPUs (AMD EPYC).", "Our DFT code, r²SCAN single point, 4 runs (4 atoms): from 5 s (504 k-points, light settings) to 13 s (504 k-points, spin-polarised, light settings) on 4 vCPUs, summing to 35 s.", "Our DFT code, r²SCAN relaxation (4 atoms, 686 k-points, 4 steps): 11 s on 4 vCPUs (Intel Xeon).", "Our DFT code, r²SCAN relaxation (4 atoms, 3,718 k-points, 5 steps): 8 s on 16 vCPUs (Intel Xeon).", "Our DFT code, r²SCAN single point with band energies (4 atoms, 768 k-points, bands at 328 k-points): 11 s on 4 vCPUs (Intel Xeon).", "Our DFT code, r²SCAN single point with density of states (4 atoms, 2,304 k-points): 16 s on 4 vCPUs (Intel Xeon).", "Our DFT code, r²SCAN+SOC single point with density of states (4 atoms, 2,304 k-points): 15 s on 16 vCPUs (Intel Xeon).", "Together these used 12 vCPU-minutes."]}}